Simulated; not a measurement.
{"formula": "Y3Au4Si2", "space_group": "C2/m", "property": "Bader charges", "method": {"name": "r²SCAN, with Bader's analysis of the density", "program": "our DFT code", "known_error": "In our tests on over 100 crystals, our DFT code's and VASP's mean charges of an element differed by 0.01 e in the median, and by about 0.3 e at most, in perchlorates, where our DFT code's match a calculation with all the electrons."}, "notes": ["Sites are numbered by element in the order of the structure's list, and are given only where an element's atoms differ by 0.05 e or more.", "A Bader charge is not an oxidation state: in a salt it's usually smaller, and in an alloy it also counts how the atoms share the space.", "Our own script averages the atoms' charges, and gives any maximum of the density on a bond between two like atoms of a non-metal or metalloid to those atoms.", "Electrons between the atoms, as in an electride, count as an atom's unless the density has a maximum there.", "The values leave out spin–orbit coupling."], "structure": {"cell": {"a": 10.719, "b": 4.365, "c": 8.608, "beta": 110.95}, "sites": [["Y", "2a", 0, 0, 0], ["Y", "4i", 0.3352, 0, 0.3361], ["Au", "4i", 0.0579, 0, 0.3799], ["Au", "4i", 0.2864, 0, 0.9305], ["Si", "4i", 0.3937, 0, 0.7205]], "relaxed_in": "r²SCAN", "starting_structure": "a calculated one from the Alexandria database"}, "values": {"mean_charges_e": {"Y": 1.84, "Au": -1.28, "Si": -0.2}, "charges_of_unlike_sites_e": {"Au1": -1.37, "Au2": -1.18}, "mean_basin_volumes_Å3": {"Y": 15.1, "Au": 26.0, "Si": 19.3}}, "ground_state": {"method": "r²SCAN", "program": "our DFT code", "energy_above_hull_meV_per_atom": 31, "magnetic_order": "none"}, "run_times": {"this_property": ["Our DFT code, r²SCAN single point with Bader charges (9 atoms, 480 k-points): 11 s on 16 vCPUs (AMD EPYC)."]}}